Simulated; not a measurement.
{"formula": "VO(PO4)", "space_group": "P4/n", "property": "one free layer's structure and bands, and the energy to peel it off the crystal", "method": {"name": "r²SCAN+rVV10, with HSE06 for the gap that is marked so", "program": "dft", "known_error": "In our tests its exfoliation energies lay within the wide scatter of measurements for three crystals and 35% under the one measurement for a fourth, the gaps of 11 monolayers were on average a fifth narrower than tunnelling spectra give on a substrate (which itself narrows them), and the ionisation energies of three dichalcogenides were within 0.15 eV of the usual values on a substrate, so that with the narrow gaps their affinities came out 0.4 to 0.6 eV too large, while wide-gap BN's ionisation energy was 1.5 eV too small. Those tests were all without HSE06."}, "notes": ["Energies are for each Å² that the layer has in the crystal.", "Here k is in the reciprocal vectors of the layer's cell.", "The layer's values leave out spin–orbit coupling.", "The layer was relaxed with about 14 Å of vacuum between its images, keeping its symmetry, and wasn't tested for distortions or unstable vibrations. Its cell is converged to about 0.3% by its stress, with any steps made between relaxations in fixed cells.", "The space group and the ground state are the bulk crystal's, as are the sizes of the errors in the later notes, though their warnings about the method hold for the layer too.", "The remaining notes are on the crystal's structure and ground state.", "In our tests on thirteen oxides of pentavalent V, the gap in r²SCAN was from 13% narrower than the measured one to 30% wider, and more often wider."], "caution": "Some of these results are doubtful; see the notes after them.", "values": {"exfoliation_energy_meV_per_Å2": 32.5, "exfoliation_energy_meV_per_atom": 84, "layer_band_gap_eV": 2.65, "layer_gap_is_direct": null, "layer_least_direct_gap_eV": 2.68, "layer_least_direct_gap_at": "Γ", "layer_band_gap_hse06_eV": 4.03, "layer_ionisation_energy_eV": 8.96, "layer_electron_affinity_eV": 6.31, "layer_magnetic_order": "none", "layer_thickness_between_outermost_nuclei_Å": 5.79, "layer_strain_when_freed_percent": -1.8, "layer_spacing_in_the_crystal_Å": 4.24, "shortest_contact_between_layers_Å": 2.67}, "structure": {"free_layer": {"layer_group_in_its_standard_setting": "p4/n", "cell": {"a": 5.899, "b": 5.899, "gamma": 90.0}, "columns": ["element", "x", "y", "height_Å"], "atoms": [["V", 0.0, 0.0, -1.344], ["V", 0.5, 0.5, 1.344], ["P", 0.0, 0.5, 0.0], ["P", 0.5, 0.0, 0.0], ["O", 0.0, 0.0, -2.894], ["O", 0.0689, 0.6988, -0.895], ["O", 0.3012, 0.0689, -0.895], ["O", 0.6988, 0.9311, -0.895], ["O", 0.9311, 0.3012, -0.895], ["O", 0.1988, 0.4311, 0.895], ["O", 0.4311, 0.8012, 0.895], ["O", 0.5689, 0.1988, 0.895], ["O", 0.8012, 0.5689, 0.895], ["O", 0.5, 0.5, 2.894]], "relaxed_in": "r²SCAN+rVV10"}, "bulk_crystal": {"origin_choice": 2, "cell": {"a": 6.006, "c": 4.243}, "sites": [["V", "2c", 0.25, 0.25, 0.2958], ["P", "2a", 0.25, 0.75, 0], ["O", "2c", 0.25, 0.25, 0.6671], ["O", "8g", 0.05, 0.6961, 0.7903]], "relaxed_in": "r²SCAN+rVV10", "starting_structure": "a calculated one from the Materials Project"}}, "ground_state": {"method": "r²SCAN+rVV10", "program": "dft", "energy_above_hull_meV_per_atom": 0, "magnetic_order": "none"}, "notes_on_the_results": {"notes": ["The layer's gap comes out indirect, with its valence top at a point near k = (0.36, 0.18) and its conduction bottom at Γ, but by under 0.1 eV, too little for the method to settle.", "In HSE06, by the DFT code, at the same positions and without spin–orbit coupling, the layer's gap is 4.03 eV, direct or nearly so. The crystal's gap in HSE06 is 3.65 eV.", "The shortest contact between the crystal's layers is V–O, which may be partly a chemical bond, unlike those in the van der Waals crystals of our tests.", "The longer bonds between the layers would make the crystal count as three-dimensional if all were about 0.1 Å shorter, so calling it layered says little about how firmly the layers hold.", "The remaining notes are on the crystal's structure and ground state.", "The crystal's relaxation began in space group P-1 with 14 atoms in the primitive cell, and ended within 0.03 Å of the higher symmetry of space group P4/n."]}, "run_times": {"this_property": ["r²SCAN+rVV10 single point, 3 runs (14 atoms): from 15 s (112 k-points) to 26 s (16 k-points, cell with vacuum) on 4 vCPUs (Intel Xeon), summing to 63 s.", "r²SCAN+rVV10 single point (14 atoms, 112 k-points): 6 s on 16 vCPUs (AMD EPYC).", "r²SCAN+rVV10 relaxation in a fixed cell, 3 runs (14 atoms, 16 k-points, cell with vacuum): from 7 s (5 steps) to 7 s (6 steps) on 16 vCPUs (AMD EPYC), summing to 21 s.", "r²SCAN+rVV10 single point with band energies, 2 runs (14 atoms, 16 k-points, cell with vacuum): 8 s (bands at 24 k-points) and 23 s (bands at 35 k-points) on 16 vCPUs.", "HSE06 single point with band energies (14 atoms, 16 k-points, bands at 1 k-point, cell with vacuum): 20 s on 32 vCPUs (Intel Xeon).", "HSE06 single point with band energies (14 atoms, 54 k-points, bands at 4 k-points): 19 s on 16 vCPUs (Intel Xeon).", "Together these used 35 vCPU-minutes."]}}